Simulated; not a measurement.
{"formula": "Eu2NbVO6", "space_group": "P2_1/c", "property": "electric field gradients and quadrupole couplings", "method": {"name": "r²SCAN+U (U = 1 eV on V)", "program": "dft", "known_error": "In our tests on 74 crystals, none a known magnet or with a U, 83 quadrupole couplings lay typically 10% from the measured ones, but small ones can be far off, and in four salts with nearly degenerate d orbitals Fe's Mössbauer splittings were mostly 1.6 to 3 times too large."}, "notes": ["The gradients are for atoms at rest. Vzz is the tensor's principal value of largest size. A coupling is the size of eQVzz/h, for the isotope's tabulated quadrupole moment Q (Stone, IAEA, INDC(NDS)-0833, 2021). A site's number counts its element's sites in the structure's order.", "Spin–orbit coupling is left out, which can move the gradients at and beside Eu. In our tests it moved some heavy elements' by next to nothing, and Bi's in Bi₂Se₃ by over half.", "We haven't compared a gradient at Eu with measurement, so the known error doesn't cover it.", "The gradients are those of the magnetic state, whose order, uneven filling of the orbitals or slight distortion can give a site a gradient or an asymmetry that the structure's symmetry forbids. Where it makes a site's atoms differ, the largest is given. An NQR line leaves out the hyperfine field of that order, which would split it.", "The remaining notes are on the crystal's structure and ground state.", "r²SCAN can make the volume of a compound of divalent Eu 5% too small.", "r²SCAN puts europium's filled 4f states too high, so the real gap may be much wider than r²SCAN's.", "r²SCAN+U can choose the wrong magnetic order, or give one to a crystal that really has none."], "caution": "The crystal's structure or ground state is in some doubt; see the notes after the results.", "structure": {"cell": {"a": 5.559, "b": 5.65, "c": 9.636, "beta": 125.02}, "sites": [["Eu", "4e", 0.263, 0.0445, 0.7527], ["Nb", "2a", 0, 0, 0], ["V", "2d", 0.5, 0, 0.5], ["O", "4e", 0.1713, 0.0176, 0.2468], ["O", "4e", 0.2501, 0.7177, 0.0412], ["O", "4e", 0.323, 0.2094, 0.039]], "relaxed_in": "r²SCAN+U (U = 1 eV on V)", "starting_structure": "a guess, made by putting other elements into another crystal's structure, and relaxing or resizing it with learned potentials"}, "values": {"sites": {"Eu": {"Vzz_1e21_V_per_m2": -9.15, "asymmetry": 0.33, "isotope": "151Eu", "quadrupole_coupling_size_MHz": 200, "highest_NQR_line_MHz": 58.7}, "Nb": {"Vzz_1e21_V_per_m2": -1.63, "asymmetry": 0.28, "Vzz_axis": "at 37° to its shortest bond (to O)", "isotope": "93Nb", "quadrupole_coupling_size_MHz": 12.6, "highest_NQR_line_MHz": 2.09}, "V": {"Vzz_1e21_V_per_m2": 4.08, "asymmetry": 0.25, "isotope": "51V", "quadrupole_coupling_size_MHz": 5.13, "highest_NQR_line_MHz": 1.09}, "O1": {"Vzz_1e21_V_per_m2": -1.41, "asymmetry": 0.65, "isotope": "17O", "quadrupole_coupling_size_MHz": 0.872, "highest_NQR_line_MHz": 0.245}, "O2": {"Vzz_1e21_V_per_m2": -1.75, "asymmetry": 0.26, "isotope": "17O", "quadrupole_coupling_size_MHz": 1.08, "highest_NQR_line_MHz": 0.32}, "O3": {"Vzz_1e21_V_per_m2": -1.75, "asymmetry": 0.19, "isotope": "17O", "quadrupole_coupling_size_MHz": 1.08, "highest_NQR_line_MHz": 0.322}}}, "ground_state": {"method": "r²SCAN+U", "program": "dft", "energy_above_hull_meV_per_atom": 0, "magnetic_order": "antiferromagnetic"}, "notes_on_the_results": {"notes": ["By Löwdin's projections, Nb's d orbitals hold 3.15 electrons, and dxy + dx²−y² − (dxz + dyz)/2 − dz² is −0.05, with z along the axis of Vzz. These counts move charge from anions to cations, so they compare only between sites with like neighbours, and to about 0.03 electron. A positive imbalance makes Vzz more positive, but uneven p orbitals, which aren't counted, often outweigh it.", "The remaining notes are on the crystal's structure and ground state.", "The lowest calculated mixture of competing phases rests on the fitted energy of V, with which that metal's compounds are usually off by 0.1 eV for each of its atoms, and seldom by over 0.3. Alloys and other metal-rich compounds of V are left out in r²SCAN+U, and one of them might lower the mixture.", "The electrons with a U may settle in several states, and this is the lowest that a search found in this cell."]}, "run_times": {"this_property": ["r²SCAN+U single point with electric field gradients (20 atoms, 400 k-points, spin-polarised): 6.8 min on 16 vCPUs (Intel Xeon).", "r²SCAN+U single point (20 atoms, 400 k-points, spin-polarised): 5.7 min on 16 vCPUs (Intel Xeon).", "Together these used 3.3 vCPU-hours."]}}